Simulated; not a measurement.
{"formula": "Cs2SnI6", "space_group": "Fm-3m", "property": "the electronic and static permittivities, Born charges and optical vibrations at Γ", "method": {"name": "the dielectric response, starting from the crystal as relaxed in r²SCAN0", "program": "our DFT code", "as_run": ["Our DFT code calculated the response to a field and the vibrations at Γ by perturbation theory in r²SCAN0, for the relaxed crystal. The force constants come from a coarser k-mesh than usual, and are corrected by the change that r²SCAN shows between the two."], "in_general": "Perturbation theory gives the electronic permittivity and, except in most magnets, the Born charges. Where it can't take the ground state's functional, another stands in. Harmonic vibrations give the ions' part. Against measurements, r²SCAN's electronic permittivity was typically 5% off (HSE06's 2%), at worst 31% high or 66% low, and the top frequency 3%. Across 120 crystals, r²SCAN's static permittivity was typically 4% off below 20, and 21% above. Our DFT code gives the electrons' response and force constants. A repeat uses VASP. Our own scripts take slopes where runs give only forces or Berry phases, impose symmetry and sum rules, find the modes, and apply Gonze and Lee's formulas."}, "notes": ["Our DFT code calculated the response to a field and the vibrations at Γ by perturbation theory in r²SCAN0, for the relaxed crystal. The force constants come from a coarser k-mesh than usual, and are corrected by the change that r²SCAN shows between the two."], "caution": "Some of these results are doubtful; see the notes after them.", "values": {"electronic_permittivity": null, "static_permittivity": null, "refractive_index": null, "birefringence": null, "lowest_optical_vibration_at_Γ_in_cm⁻¹": null, "highest_vibration_at_Γ_without_the_longitudinal_shift_in_cm⁻¹": null, "highest_vibration_at_Γ_with_the_longitudinal_shift_in_cm⁻¹": null}, "structure": {"cell": {"a": 11.801}, "sites": [["Cs", "8c", 0.25, 0.25, 0.25], ["Sn", "4a", 0, 0, 0], ["I", "24e", 0.242, 0, 0]], "relaxed_in": "r²SCAN0", "starting_structure": "a measured one from the Crystallography Open Database"}, "notes_on_the_results": {"notes": ["This tool's values are printed only as calculated, and are too unsure to count as results. The response to a field didn't converge with the k-points of our usual mesh, and no finer one was run.", "Electronic permittivity ε∞, with the ions held: 3.67. Well below the gap and above the vibrations, the mean gives a refractive index of 1.915.", "Born charges in e, as means over directions: Cs +1.34, Sn +3.69, I −1.06 (principal values −1.76, −0.71 and −0.71).", "Static permittivity, with the ions free and the cell held: 7.15. Of the 3.48 that the ions add to the mean, 2.61 comes from the vibration at 38 cm⁻¹ (kinetic energy 76% Cs and 19% I) and 0.71 from that at 167 cm⁻¹ (69% Sn and 31% I). The polar vibrations' mean frequency, weighted by what each adds and taken over inverse squares, is 44 cm⁻¹.", "Optical vibrations at Γ, without the longitudinal shift, in cm⁻¹: 15 (×3), 35 (×3), 38* (×3), 52 (×3), 75 (×3), 85* (×3), 95 (×2), 132, 167* (×3). Those marked * are infrared-active. The lowest one's kinetic energy is 100% I, and the highest one's 69% Sn and 31% I. With the field that a long polar wave brings, the highest frequency in any direction is 183 cm⁻¹.", "The lowest frequency is too near zero to tell whether the crystal would distort, since for such a vibration a real one under 20 cm⁻¹ can't be told from an imaginary one."], "on_the_method": {"caveats": ["This tool's values are printed only as calculated, and are too unsure to count as results.", "The lowest frequency is too near zero to tell whether the crystal would distort, since for such a vibration a real one under 20 cm⁻¹ can't be told from an imaginary one."]}}, "run_times": {"this_calculation": ["Our DFT code, r²SCAN0 DFPT Γ-point phonons with their ground state (9 atoms, 3×3×3 k-mesh): 3.9 min on 32 vCPUs (AMD EPYC).", "Our DFT code, r²SCAN DFPT Γ-point phonons with their ground state, 2 runs (9 atoms): 27 s (3×3×3 k-mesh) and 35 s (5×5×5 k-mesh) on 16 vCPUs.", "Our DFT code, r²SCAN0 single point (9 atoms, 3×3×3 k-mesh): 29 s on 16 vCPUs (Intel Xeon).", "Our DFT code, r²SCAN0 DFPT permittivity and Born charges with their ground state (9 atoms, 3×3×3 k-mesh): 4.1 min on 32 vCPUs (Intel Xeon).", "Together these used 4.7 vCPU-hours."]}}